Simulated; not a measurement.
{"series": "Ions by the loss of X from Al(hmds)X2, in the gas", "what_changes": "the ligand X", "about": "These values are gathered from the members' own records, and the series may have further members that aren't given here. A pair of members is compared in the methods that have both. The methods disagree on it if two put it in opposite orders, each by more than any stated margin, and it's otherwise too close to tell if one is within that margin. Signs are counted likewise. A percentage is null where the mean size is within the margin. Agreement between methods doesn't show that they're right.", "quantities": [{"quantity": "the threshold at 0 K of dissociative attachment, with the electron on what is lost, in eV", "methods_and_checks": ["A threshold is the least energy that an electron has to bring for the parts at rest, with no barrier or resonance calculated, and a negative one means that the step gives out energy. Single points in PySCF, in a triple-zeta basis with diffuse functions (quadruple zeta for CCSD(T)), on ωB97X-D3(BJ) structures, with a shared spin–orbit shift and, unless the value is vertical, zero-point energy. A member may never have been made. Each ion has the lowest form that any start reached. Other isomers weren't searched for, and may lie lower. Thresholds of attachment aren't checked against measurements."], "members": [{"member": "e⁻ + AlH2(hmds) → AlH(hmds) + H⁻ (X = H)", "ωB97M-V": 2.91, "PBE0-D3(BJ)": 2.81, "r²SCAN-D4": 2.73, "B2GP-PLYP-D3(BJ)": 3.02}, {"member": "e⁻ + AlMe2(hmds) → AlMe(hmds) + CH3⁻ (X = Me)", "ωB97M-V": 3.66, "PBE0-D3(BJ)": 3.54, "r²SCAN-D4": 3.44, "B2GP-PLYP-D3(BJ)": 3.58}, {"member": "e⁻ + AlCl2(hmds) → AlCl(hmds) + Cl⁻ (X = Cl)", "ωB97M-V": 1.66, "PBE0-D3(BJ)": 1.53, "r²SCAN-D4": 1.49, "B2GP-PLYP-D3(BJ)": 1.6}], "agreement": {"margin": 0.05, "all methods": {"on_each_member's_sign": {"agree": 3, "disagree": 0}, "on_each_pair's_order": {"agree": 3, "disagree": 0}}, "PBE0-D3(BJ) against ωB97M-V": {"on_each_member's_sign": {"agree": 3, "disagree": 0}, "on_each_pair's_order": {"agree": 3, "disagree": 0}, "mean_difference": -0.117, "mean_absolute_difference_as_percent_of_the_mean_size": 4.3, "mean_absolute_difference_in_changes_between_members_as_percent_of_their_mean_size": 1.5}, "r²SCAN-D4 against ωB97M-V": {"on_each_member's_sign": {"agree": 3, "disagree": 0}, "on_each_pair's_order": {"agree": 3, "disagree": 0}, "mean_difference": -0.19, "mean_absolute_difference_as_percent_of_the_mean_size": 6.9, "mean_absolute_difference_in_changes_between_members_as_percent_of_their_mean_size": 2.5}, "B2GP-PLYP-D3(BJ) against ωB97M-V": {"on_each_member's_sign": {"agree": 3, "disagree": 0}, "on_each_pair's_order": {"agree": 3, "disagree": 0}, "mean_difference": -0.01, "mean_absolute_difference_as_percent_of_the_mean_size": 3.0, "mean_absolute_difference_in_changes_between_members_as_percent_of_their_mean_size": 9.5}}}, {"quantity": "the threshold at 0 K of dissociative ionisation, in eV", "methods_and_checks": ["A threshold is the least energy that an electron has to bring for the parts at rest, with no barrier or resonance calculated, and a negative one means that the step gives out energy. Single points in PySCF, in a triple-zeta basis with diffuse functions (quadruple zeta for CCSD(T)), on ωB97X-D3(BJ) structures, with a shared spin–orbit shift and, unless the value is vertical, zero-point energy. A member may never have been made. Each ion has the lowest form that any start reached. Other isomers weren't searched for, and may lie lower. The check that follows covers only the members that are marked as within it. On 16 measured thresholds of dissociative ionisation (of halomethanes, three hydrides and three carbonyls), ωB97M-V is off by a mean of 0.25 eV (2.1%), which passes the limit of 3% that was set beforehand, as do its trends."], "members": [{"member": "e⁻ + AlH2(hmds) → AlH(hmds)⁺ (rearranged) + H + 2 e⁻ (X = H)", "note": "AlH(hmds)⁺ has 1 new Al–Si contact at a bonding distance (2.51 Å) and 1 new Al–C contact at a bonding distance (2.11 Å). So this value isn't comparable with an intact ion's.", "ωB97M-V": 9.15, "PBE0-D3(BJ)": 8.99, "r²SCAN-D4": 9.06, "B2GP-PLYP-D3(BJ)": 9.14}, {"member": "e⁻ + AlMe2(hmds) → AlMe(hmds)⁺ (rearranged) + CH3 + 2 e⁻ (X = Me)", "note": "AlMe(hmds)⁺ has 1 new Al–Si contact at a bonding distance (2.53 Å) and 1 new Al–C contact at a bonding distance (2.15 Å). So this value isn't comparable with an intact ion's.", "ωB97M-V": 8.92, "PBE0-D3(BJ)": 8.79, "r²SCAN-D4": 8.69, "B2GP-PLYP-D3(BJ)": 8.87}, {"member": "e⁻ + AlCl2(hmds) → AlCl(hmds)⁺ (rearranged) + Cl + 2 e⁻ (X = Cl)", "note": "AlCl(hmds)⁺ has 1 new Al–Si contact at a bonding distance (2.49 Å) and 1 new Al–C contact at a bonding distance (2.07 Å). So this value isn't comparable with an intact ion's.", "ωB97M-V": 11.05, "PBE0-D3(BJ)": 10.96, "r²SCAN-D4": 11.01, "B2GP-PLYP-D3(BJ)": 11.04}], "agreement": {"margin": 0.05, "all methods": {"on_each_member's_sign": {"agree": 3, "disagree": 0}, "on_each_pair's_order": {"agree": 3, "disagree": 0}}, "PBE0-D3(BJ) against ωB97M-V": {"on_each_member's_sign": {"agree": 3, "disagree": 0}, "on_each_pair's_order": {"agree": 3, "disagree": 0}, "mean_difference": -0.127, "mean_absolute_difference_as_percent_of_the_mean_size": 1.3, "mean_absolute_difference_in_changes_between_members_as_percent_of_their_mean_size": 3.3}, "r²SCAN-D4 against ωB97M-V": {"on_each_member's_sign": {"agree": 3, "disagree": 0}, "on_each_pair's_order": {"agree": 3, "disagree": 0}, "mean_difference": -0.12, "mean_absolute_difference_as_percent_of_the_mean_size": 1.2, "mean_absolute_difference_in_changes_between_members_as_percent_of_their_mean_size": 8.9}, "B2GP-PLYP-D3(BJ) against ωB97M-V": {"on_each_member's_sign": {"agree": 3, "disagree": 0}, "on_each_pair's_order": {"agree": 3, "disagree": 0}, "mean_difference": -0.0233, "mean_absolute_difference_as_percent_of_the_mean_size": 0.2, "mean_absolute_difference_in_changes_between_members_as_percent_of_their_mean_size": 1.9}}}, {"quantity": "the threshold at 0 K of dissociative attachment, with the electron on what remains, in eV", "methods_and_checks": ["A threshold is the least energy that an electron has to bring for the parts at rest, with no barrier or resonance calculated, and a negative one means that the step gives out energy. Single points in PySCF, in a triple-zeta basis with diffuse functions (quadruple zeta for CCSD(T)), on ωB97X-D3(BJ) structures, with a shared spin–orbit shift and, unless the value is vertical, zero-point energy. A member may never have been made. Each ion has the lowest form that any start reached. Other isomers weren't searched for, and may lie lower. Thresholds of attachment aren't checked against measurements."], "members": [{"member": "e⁻ + AlH2(hmds) → AlH(hmds)⁻ + H (X = H)", "ωB97M-V": 2.26, "PBE0-D3(BJ)": 2.18, "r²SCAN-D4": 2.28, "B2GP-PLYP-D3(BJ)": 2.31}, {"member": "e⁻ + AlMe2(hmds) → AlMe(hmds)⁻ + CH3 (X = Me)", "ωB97M-V": 2.46, "PBE0-D3(BJ)": 2.43, "r²SCAN-D4": 2.34, "B2GP-PLYP-D3(BJ)": 2.44}, {"member": "e⁻ + AlCl2(hmds) → AlCl(hmds)⁻ + Cl (X = Cl)", "ωB97M-V": 3.24, "PBE0-D3(BJ)": 3.29, "r²SCAN-D4": 3.4, "B2GP-PLYP-D3(BJ)": 3.29}], "agreement": {"margin": 0.05, "all methods": {"on_each_member's_sign": {"agree": 3, "disagree": 0}, "on_each_pair's_order": {"agree": 3, "disagree": 0}}, "PBE0-D3(BJ) against ωB97M-V": {"on_each_member's_sign": {"agree": 3, "disagree": 0}, "on_each_pair's_order": {"agree": 3, "disagree": 0}, "mean_difference": -0.02, "mean_absolute_difference_as_percent_of_the_mean_size": 2.0, "mean_absolute_difference_in_changes_between_members_as_percent_of_their_mean_size": 13.3}, "r²SCAN-D4 against ωB97M-V": {"on_each_member's_sign": {"agree": 3, "disagree": 0}, "on_each_pair's_order": {"agree": 3, "disagree": 0}, "mean_difference": 0.02, "mean_absolute_difference_as_percent_of_the_mean_size": 3.8, "mean_absolute_difference_in_changes_between_members_as_percent_of_their_mean_size": 28.6}, "B2GP-PLYP-D3(BJ) against ωB97M-V": {"on_each_member's_sign": {"agree": 3, "disagree": 0}, "on_each_pair's_order": {"agree": 3, "disagree": 0}, "mean_difference": 0.0267, "mean_absolute_difference_as_percent_of_the_mean_size": 1.5, "mean_absolute_difference_in_changes_between_members_as_percent_of_their_mean_size": 7.1}}}]}